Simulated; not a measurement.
{"formula": "Sn(OH)Br", "space_group": "C2/m", "property": "effective masses", "method": {"name": "r²SCAN+rVV10 without spin–orbit coupling or phonons, as the bare bands' conductivity masses, averaged over each edge's carriers at 300 K", "program": "The DFT code and BoltzTraP2 26.3.1", "known_error": "In our tests against HSE06 with spin–orbit coupling, r²SCAN's mean masses were 8% off for the electrons of 12 semiconductors and 13% off for the holes of nine, which were mostly too light."}, "notes": ["The layers lie in the ab plane.", "A carrier's mass is the harmonic mean over directions.", "The distance to the next band is the least at one k-point, among the states within 0.1 eV of the edge.", "Spin–orbit coupling on its heavy atoms can change the masses markedly.", "Coordinates of k are in the reciprocal axes of the conventional cell.", "The remaining notes are on the crystal's structure and ground state.", "The gap in r²SCAN+rVV10 is typically 20 to 30% too narrow, by our tests."], "structure": {"cell": {"a": 11.318, "b": 3.935, "c": 7.687, "beta": 120.89}, "sites": [["Sn", "4i", 0.1555, 0, 0.259], ["O", "4i", 0.2089, 0, 0.5778], ["H", "4i", 0.1323, 0, 0.6012], ["Br", "4i", 0.4395, 0, 0.216]], "relaxed_in": "r²SCAN+rVV10", "starting_structure": "a calculated one, made by putting other elements into a structure from the Materials Project or the Crystallography Open Database and relaxing it with the learned potential PET-OMat"}, "values": {"electron_mass_mₑ": 0.39, "electron_masses_by_direction_mₑ": {"along a": 0.26, "along b": 0.39, "normal to the ab plane": 0.85}, "electron_mass_within_layers_mₑ": 0.31, "electron_density_of_states_mass_mₑ": 0.64, "effective_density_of_conduction_states_at_300_K_per_cm3": 1.3e+19, "conduction_bottom_at": "near k = (0.94, 0, −0.59)", "distance_to_the_next_conduction_band_eV": 0.24, "hole_mass_mₑ": 0.87, "hole_masses_by_direction_mₑ": {"along a": 0.37, "normal to the ab plane": 2.1, "along b": 4.0}, "hole_mass_within_layers_mₑ": 0.67, "hole_density_of_states_mass_mₑ": 2.9, "effective_density_of_valence_states_at_300_K_per_cm3": 1.3e+20, "valence_top_at": "near k = (0.97, 0.1, −0.3)", "distance_to_the_next_valence_band_eV": 0.18}, "ground_state": {"method": "r²SCAN+rVV10", "program": "dft", "energy_above_hull_meV_per_atom": 6, "magnetic_order": "none"}, "run_times": {"this_property": ["r²SCAN+rVV10 single point with band energies, 5 runs (8 atoms, 60 k-points): from 3 s (bands at 261 k-points) to 13 s (bands at 233 k-points) on 16 vCPUs, summing to 37 s.", "r²SCAN+rVV10 single point with band energies (8 atoms, 60 k-points, bands at 2 k-points): 6 s on 4 vCPUs (Intel Xeon).", "BoltzTraP2, band interpolation and Boltzmann transport (8 atoms, 4 bands, 585 irreducible k-points): 10 s on 4 vCPUs (AMD EPYC).", "Together these used 11 vCPU-minutes."]}}